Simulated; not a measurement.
{"formula": "Y2SnN", "space_group": "R-3m", "property": "Mössbauer parameters", "of": {"nucleus": "119Sn"}, "method": {"name": "r²SCAN", "program": "dft", "known_error": "In our tests its isomer shifts missed 27 measured ones by 0.12 mm/s on average, and its splittings were typically a quarter off, and too large for tin(II)."}, "notes": ["The parameters are for atoms at rest. Velocities are for the γ ray of 23.87 keV. The splitting has the sign of eQVzz, for the excited level's tabulated quadrupole moment Q of −132 mb (Stone, IAEA, INDC(NDS)-0833, 2021).", "The isomer shift is against CaSnO₃ or SnO₂, from the density at the nucleus by a straight line that is fitted to the measured shifts of 27 sites. How well it ranks similar crystals hasn't been tested.", "Spin–orbit coupling is left out, which can move the gradients at and beside Sn. In our tests it moved some heavy elements' by next to nothing, and Bi's in Bi₂Se₃ by over half."], "values": {"sites": {"Sn": {"isomer_shift_mm_per_s": 2.19, "quadrupole_splitting_mm_per_s": 3.01, "Vzz_1e21_V_per_m2": -36.3, "asymmetry": 0, "Vzz_axis": "along c"}}}, "structure": {"cell": {"a": 3.548, "c": 22.874}, "sites": [["Y", "6c", 0, 0, 0.2241], ["Sn", "3a", 0, 0, 0], ["N", "3b", 0, 0, 0.5]], "relaxed_in": "r²SCAN", "starting_structure": "a calculated one from the Alexandria database"}, "ground_state": {"method": "r²SCAN", "program": "dft", "energy_above_hull_meV_per_atom": 111, "magnetic_order": "none"}, "notes_on_the_results": {"notes": ["By Löwdin's projections, Sn's valence shell holds 1.47 s and 2.89 p electrons, of which the p orbital along the axis of Vzz holds 1.26 electrons, and the two across it 0.81 each on average. These counts move charge from anions to cations, so they compare only between sites with like neighbours, and to about 0.03 electron. In our tests such counts followed large changes of a gradient, but not always those of about 10%. In a few test crystals an s electron was worth about +3.6 mm/s of shift, and a p electron −0.4."]}, "run_times": {"this_property": ["r²SCAN single point with electric field gradients, 2 runs (4 atoms): 10 s (6,125 k-points) and 20 s (16,000 k-points) on 16 vCPUs (Intel Xeon).", "r²SCAN single point (4 atoms, 2,700 k-points): 12 s on 4 vCPUs (AMD EPYC).", "Together these used 8.8 vCPU-minutes."]}}